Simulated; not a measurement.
{"formula": "HfIn", "space_group": "P4/mmm", "property": "surface energy and work function", "of": {"face": "(0 0 1)", "terminations": ["Hf, with In at 2.22 Å beneath it as cut", "In, with Hf at 2.22 Å beneath it as cut"]}, "method": {"name": "r²SCAN on a slab", "program": "dft", "known_error": "In our r²SCAN tests, work functions were 0.2 eV too low on average and up to 0.7 (37 faces of 16 crystals), and five elements' mean surface energies within 21% of measurement; compounds' are untested."}, "notes": ["The surface stress is rough: in our test on one face of a metal, it went from 0.8 to 1.9 N/m with the mesh and the thickness.", "The cut breaks 41.6 Hf–In (3.12 Å) bonds per nm², for the two new faces together.", "The slab's two sides differ, so its energy and stress are their means, and any pair of numbers is in the order of the terminations.", "The slab is bare and stoichiometric. A learned potential (PET-OMat) chose its cut and starting positions, from which r²SCAN relaxed it, with its middle held. A reconstruction may have been missed, and no other thickness was tried.", "The values leave out spin–orbit coupling."], "caution": "The crystal's structure or ground state is in some doubt; see the notes after the results.", "structure": {"cell": {"a": 3.1, "c": 4.442}, "sites": [["Hf", "1a", 0, 0, 0], ["In", "1d", 0.5, 0.5, 0.5]], "relaxed_in": "r²SCAN", "starting_structure": "a calculated one, made by putting other elements into a structure from the Materials Project or the Crystallography Open Database and relaxing it with the learned potential PET-OMat", "slab": {"atoms": 8, "thickness_A": 17.8, "surface_cell": {"a": 3.1, "b": 3.1, "gamma": 90.0}}}, "values": {"mean_surface_energy_J_per_m2": 1.87, "work_function_eV": [4.34, 4.1], "mean_tensile_surface_stress_averaged_over_directions_N_per_m": 1.5, "outer_atoms_move_out_from_slab_middle_A": [{"Hf": -0.01}, {"In": -0.06}]}, "ground_state": {"method": "r²SCAN", "program": "dft", "energy_above_hull_meV_per_atom": 0, "magnetic_order": "none"}, "notes_on_the_results": {"notes": ["The remaining notes are on the crystal's structure and ground state.", "Learned potentials relaxed some other structures of this formula and put them higher, and DFT didn't calculate them, so one may still be lower."]}, "run_times": {"this_property": ["The learned potential PET-OMat, first guess at the structure, which DFT may not use (2 atoms): 9 s on 4 vCPUs (AMD EPYC).", "The learned potential PET-OMat, screening and relaxations of candidate slabs, 3 runs (at most 112 atoms): from 16 s (1 face) to 63 s (12 faces) on 16 vCPUs (AMD EPYC), summing to 98 s.", "r²SCAN relaxation in a fixed cell, 2 runs (cell with vacuum, 4 steps): 15 s (12 atoms, 84 k-points) and 58 s (10 atoms, 108 k-points) on 16 vCPUs.", "r²SCAN relaxation in a fixed cell, 2 runs (cell with vacuum, 4 steps): 47 s (8 atoms, 144 k-points) and 82 s (20 atoms, 60 k-points) on 4 vCPUs (Intel Xeon).", "r²SCAN single point, 8 runs: from 15 s (2 atoms, 4,680 k-points) to 2.8 min (20 atoms, 126 k-points, cell with vacuum) on 4 vCPUs, summing to 7.5 min.", "Together these used 85 vCPU-minutes.", "These runs were for 4 cuts of its faces together."]}}